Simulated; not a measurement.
{"formula": "K3Pu2HfSe6", "space_group": "C2/m", "property": "Bader charges", "method": {"name": "r²SCAN+rVV10, with Bader's analysis of the density", "program": "our DFT code", "known_error": "In our tests on over 100 crystals, our DFT code's and VASP's mean charges of an element differed by 0.01 e in the median, and by about 0.3 e at most, in perchlorates, where our DFT code's match a calculation with all the electrons."}, "notes": ["A Bader charge is not an oxidation state: in a salt it's usually smaller, and in an alloy it also counts how the atoms share the space.", "Our own script averages the atoms' charges, and gives any maximum of the density on a bond between two like atoms of a non-metal or metalloid to those atoms.", "Electrons between the atoms, as in an electride, count as an atom's unless the density has a maximum there.", "The values leave out spin–orbit coupling.", "The remaining notes are on the crystal's structure and ground state.", "A partly filled 5f shell has several states in r²SCAN, and a calculation can end in one that is up to 0.1 eV per atom above the lowest, with another gap and another ranking of the magnetic orders. In our tests, r²SCAN's volumes for metals with moments on plutonium ran from 6% too small to 10% too large.", "The ground state's moments on plutonium are the spins alone, without the orbital moments that spin–orbit coupling brings. The real moments on plutonium, and their order, may be quite different, and in many such metals they vanish.", "DFT can miss strong correlation in the 5f bands of plutonium, so the real states at the Fermi level may be quite different.", "r²SCAN+rVV10 can give a metal moments that are too large, or that the real one lacks, and can choose the wrong order."], "caution": "The crystal's structure or ground state is in some doubt; see the notes after the results.", "values": {"mean_charges_e": {"K": 0.79, "Pu": 1.62, "Hf": 2.08, "Se": -1.28}, "mean_basin_volumes_Å3": {"K": 21.3, "Pu": 22.4, "Hf": 14.1, "Se": 36.5}}, "structure": {"cell": {"a": 7.209, "b": 12.603, "c": 7.905, "beta": 107.99}, "sites": [["K", "2a", 0, 0, 0], ["K", "4g", 0, 0.3276, 0], ["Pu", "4h", 0, 0.1657, 0.5], ["Hf", "2d", 0, 0.5, 0.5], ["Se", "4i", 0.2598, 0, 0.7082], ["Se", "8j", 0.2231, 0.3457, 0.7062]], "relaxed_in": "r²SCAN+rVV10", "starting_structure": "a calculated one from the Alexandria database"}, "ground_state": {"method": "r²SCAN+rVV10", "program": "our DFT code", "energy_above_hull_meV_per_atom": 7, "magnetic_order": "ferromagnetic", "kind_of_order_is_decided_in_this_method": false}, "notes_on_the_results": {"notes": ["The remaining notes are on the crystal's structure and ground state.", "The magnetic order is undecided, since the lowest states are too close to rank with confidence."]}, "run_times": {"this_property": ["Our DFT code, r²SCAN+rVV10 single point with Bader charges (12 atoms, 384 k-points, spin-polarised): 3.9 min on 16 vCPUs (Intel Xeon)."]}}